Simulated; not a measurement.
{"formula": "NaAgCrCl6", "space_group": "C2", "property": "a calculation that gave no result", "of": {"calculation": "a fit to the energies of spin orders", "settings": {"transition": "Néel"}}, "method": {"name": "a fit to the energies of spin orders, for the crystal as relaxed in r²SCAN+U (U = 1 eV on Cr)", "program": "The DFT code for the ground state"}, "notes": ["The remaining notes are on the crystal's structure and ground state.", "r²SCAN+U can choose the wrong magnetic order, or give one to a crystal that really has none."], "caution": "The crystal's structure or ground state is in some doubt; see the notes after the results.", "structure": {"cell": {"a": 6.636, "b": 10.758, "c": 6.085, "beta": 93.45}, "sites": [["Na", "2a", 0, 0, 0], ["Ag", "2b", 0, 0.6672, 0.5], ["Cr", "2b", 0, 0.3293, 0.5], ["Cl", "4c", 0.1357, 0.4918, 0.7333], ["Cl", "4c", 0.1494, 0.1853, 0.74], ["Cl", "4c", 0.2042, 0.8294, 0.7052]], "relaxed_in": "r²SCAN+U (U = 1 eV on Cr)", "starting_structure": "a calculated one from the Alexandria database"}, "ground_state": {"method": "r²SCAN+U", "program": "dft", "energy_above_hull_meV_per_atom": 32, "magnetic_order": "antiferromagnetic"}, "notes_on_the_results": {"notes": ["The calculation in r²SCAN+U (U = 1 eV on Cr) gave no ordering temperature. The couplings were to be fitted to the energies of collinear orders. 12 runs were made, in cells of up to 72 atoms, of which 7 are left out, for moments that changed their sizes or directions. The k-meshes have 24 to 27 points. That leaves too few to fix the couplings, so there are no values. Spins that turn over or change size with their order don't follow a Heisenberg model.", "The remaining notes are on the crystal's structure and ground state.", "The crystal's relaxation began in space group P312 with 9 atoms in the primitive cell, and didn't keep that symmetry.", "Against the structure on which the magnetic orders were first compared, the lowest one's relaxation strains the crystal by up to 5.5% and shifts atoms by up to 0.15 Å.", "The crystal has moments on Ag, which has no U, and in our tests on such compounds the gap in r²SCAN+U was typically a third of HSE06's."]}, "run_times": {"this_calculation": ["r²SCAN+U single point, 12 runs (spin-polarised): from 31 s (36 atoms, 24 k-points) to 7.7 min (72 atoms, 3×3×3 k-mesh) on 16 vCPUs (Intel Xeon), summing to 24 min."]}}